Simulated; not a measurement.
{"formula": "Sr2Pd4PtSb3", "space_group": "P-4m2", "property": "orbital make-up of the electronic states", "method": {"name": "r²SCAN, with Löwdin's projections of the states", "program": "our DFT code", "known_error": "In our tests on 61 crystals, our DFT code and VASP agreed within 0.05 eV on a centre and 1 point on a share nine times in ten, but another choice of orbitals often changes a share by 10 to 60% of itself, and typically moves a centre by 0.1 eV, or by 0.3 for an early metal's d and 0.7 for a metal's p."}, "notes": ["Our DFT code projects the states on free atoms' orbitals, made orthogonal by Löwdin's method, and our own script averages over energy, so counts and shares are approximate.", "A shell's centre is the mean energy of the middle 80% of its filled states, over all its element's atoms, and its marks are the means around their 10% and 90% points. Its count includes its share of the bonds, so a formally empty shell has one too.", "Energies are from the Fermi level, and states are counted down to −12 eV, or −17 for Sb 5s and Sb 5p. A shell may have gaps between its marks, so its centre is a mean and needn't be a level. Weight in a distant band can pull a mark far out, and the centre too.", "Densities of states are of both spins, and are converged to about 5%, except beside narrow peaks and in dips. Those at the Fermi level are averaged over about 0.1 eV, so beside a steep edge they take in its tail.", "The rest of the states lies in shells that aren't named, such as most elements' outer s, or in no orbital, as between the atoms. Most metals' empty p shells aren't projected on, so their neighbours' counts and shares take in part of that weight.", "The empty d shell of Sr is projected on for the shares, and not for the counts.", "The d shell of Sr is wide enough to take in part of the neighbours' states, so its weight at the Fermi level can be too high.", "These states are calculated without spin–orbit coupling, which would split Pt 5d and Sb 5p."], "structure": {"cell": {"a": 4.503, "c": 10.995}, "sites": [["Sr", "2g", 0, 0.5, 0.2604], ["Pd", "1a", 0, 0, 0], ["Pd", "1b", 0.5, 0.5, 0], ["Pd", "2g", 0, 0.5, 0.6347], ["Pt", "1c", 0.5, 0.5, 0.5], ["Sb", "1d", 0, 0, 0.5], ["Sb", "2g", 0, 0.5, 0.8705]], "relaxed_in": "r²SCAN", "starting_structure": "a calculated one from the Alexandria database"}, "values": {"filled_shells": {"Pd 4d": {"electrons_per_atom": 9.4, "centre_eV": -3.22, "lower_mark_eV": -4.7, "upper_mark_eV": -1.4}, "Pt 5d": {"electrons_per_atom": 9.3, "centre_eV": -2.36, "lower_mark_eV": -4.2, "upper_mark_eV": -0.7}, "Sb 5s": {"electrons_per_atom": 1.6, "centre_eV": -9.87, "lower_mark_eV": -10.6, "upper_mark_eV": -4.3}, "Sb 5p": {"electrons_per_atom": 3.7, "centre_eV": -3.37, "lower_mark_eV": -5.3, "upper_mark_eV": -0.5}}, "states_at_the_fermi_level_per_eV_per_atom": 0.52, "mean_states_per_eV_per_atom_in_ranges_from_the_fermi_level": {"−1.5 to 0 eV": 0.74, "−0.3 to 0 eV": 0.58, "0 to 0.3 eV": 0.5, "0 to 1.5 eV": 0.37}, "shares_at_the_fermi_level_percent": {"Sb 5p": 35, "Pd 4d": 28, "Sr 4d": 13, "Pt 5d": 12, "Sb 5s": 3, "the rest": 9}, "states_at_the_fermi_level_per_eV_per_atom_of_its_element": {"Sr 4d": 0.35, "Pd 4d": 0.37, "Pt 5d": 0.63, "Sb 5s": 0.044, "Sb 5p": 0.61}}, "ground_state": {"method": "r²SCAN", "program": "our DFT code", "energy_above_hull_meV_per_atom": 68, "magnetic_order": "none"}, "notes_on_the_results": {"notes": ["Within 1.5 eV of the Fermi level the density of states, per eV and atom and averaged over about 0.1 eV, is highest (1.02) at the lower end of that range. Within 1.5 eV of the Fermi level it is lowest (0.23) at +1.10 eV."]}, "run_times": {"this_property": ["Our DFT code, r²SCAN single point with density of states, 2 runs (10 atoms, 256 k-points, 1,350-point k-mesh for the density of states): 28 to 30 s each on 16 vCPUs (AMD EPYC).", "Of these, the runs added for the analysis of the shells (methods run: r²SCAN) used 7.5 vCPU-minutes.", "Of these, the runs added for the analysis of the Fermi level (methods run: r²SCAN) used 8.0 vCPU-minutes.", "A calculation may also rest on runs that weren't added for it."]}}